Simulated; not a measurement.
{"formula": "C13H13FN2OS", "space_group": "P-1", "property": "refractive index and optical absorption", "method": {"name": "r²SCAN+rVV10 by independent particles, moved to HSE06's gap, without excitons, local fields, phonons or spin–orbit coupling", "program": "dft", "known_error": "In our tests on three crystals of molecules or rare-gas atoms the refractive index was 6 to 9% too high, partly because their relaxed cells are denser than the measured ones."}, "notes": ["Local fields, which are strong in a molecule or a molecular ion, would lower the index most along its bonds, and can halve the birefringence, though they hardly changed a carbonate's.", "The onsets rest on HSE06's gap, which is too narrow in such crystals, and leave out excitons, which lower a real edge and so take back much of that error, or reverse it. In our two tests, that gap lay 0.3 and 0.4 eV above the measured edge of absorption.", "Coordinates of k are in the reciprocal axes of the conventional cell.", "The remaining notes are on the crystal's structure and ground state.", "In a crystal of molecules, the gap in r²SCAN+rVV10 was typically 35 to 45% narrower than by G₀W₀ in our tests."], "values": {"refractive_index_at_long_wavelengths": 1.77, "electronic_permittivity": 3.14, "refractive_index_at_589_nm": 1.84, "refractive_index_at_589_nm_by_polarisation": {"at 29° from c": 1.69, "at 22° from b": 1.74, "at 15° from a": 2.07}, "birefringence_at_long_wavelengths": 0.295, "birefringence_at_589_nm": 0.384, "abbe_number": 13, "onset_of_direct_absorption_at_1_per_μm_eV": 3.58, "onset_above_band_gap_eV": 0.05, "onset_of_direct_absorption_at_10_per_μm_eV": 3.59, "direct_absorption_at_589_nm_per_μm": 0, "efficiency_of_an_ideal_solar_cell_0.5_μm_thick_by_direct_absorption_percent": 0.9}, "structure": {"cell": {"a": 7.091, "b": 7.985, "c": 12.294, "alpha": 104.19, "beta": 92.52, "gamma": 107.24}, "sites": [["C", "2i", -0.0152, 0.206, 0.0585], ["C", "2i", 0.013, 0.0661, 0.6692], ["C", "2i", 0.0394, 0.8406, 0.8402], ["C", "2i", 0.0277, 0.6117, 0.2754], ["C", "2i", 0.0982, 0.1335, 0.347], ["C", "2i", 0.1082, 0.8155, 0.3014], ["C", "2i", 0.1252, 0.1801, 0.2346], ["C", "2i", 0.1766, 0.2721, 0.0336], ["C", "2i", 0.2017, 0.8045, 0.5832], ["C", "2i", 0.213, 0.1177, 0.6629], ["C", "2i", 0.3157, 0.2457, 0.2057], ["C", "2i", 0.3552, 0.3063, 0.69], ["C", "2i", 0.3431, 0.2919, 0.1042], ["H", "2i", 0.0639, 0.4352, 0.6622], ["H", "2i", 0.0644, 0.4439, 0.8067], ["H", "2i", 0.0739, 0.3799, 0.4515], ["H", "2i", 0.1408, 0.8112, 1.0014], ["H", "2i", 0.1524, 0.5585, 0.2709], ["H", "2i", 0.189, 0.894, 0.8198], ["H", "2i", 0.2461, 0.1667, 0.3925], ["H", "2i", 0.3374, 0.3721, 0.6237], ["H", "2i", 0.3323, 0.39, 0.769], ["H", "2i", 0.4544, 1.0241, 0.6361], ["H", "2i", 0.4434, 0.2611, 0.2638], ["H", "2i", 0.5073, 0.3024, 0.6964], ["H", "2i", 0.4898, 0.3431, 0.0799], ["O", "2i", 0.2871, 0.8867, 0.2955], ["N", "2i", 0.0057, 0.7547, 0.5832], ["N", "2i", 0.3027, 0.9854, 0.6291], ["S", "2i", 0.326, 0.6602, 0.528], ["F", "2i", 0.2026, 0.3175, 0.9349]], "relaxed_in": "r²SCAN+rVV10", "starting_structure": "a measured one from the Crystallography Open Database"}, "ground_state": {"method": "r²SCAN+rVV10", "program": "dft", "energy_above_hull_meV_per_atom": 215, "magnetic_order": "none"}, "notes_on_the_results": {"notes": ["Every transition is moved up by 0.76 eV, which makes the least direct gap 3.58 eV, as in HSE06. The band gap in HSE06 is 3.53 eV, and without phonons nothing is absorbed between the two.", "The transition across r²SCAN+rVV10's least direct gap, at a point near k = (0, 0.3, 0), is weak: its Kane energy 2|p|²/m is 0.11 eV, as a mean over polarisations. The first transition at that point whose mean Kane energy is 1 eV or more lies 0.18 eV higher. But absorption is strong just above that gap, so the transition across the least direct gap doesn't describe the edge.", "Some polarisation reaches 1 per μm at 3.58 eV, and at 3.92 eV all of them do, a spread of 0.34 eV. The first polarisation lies at 28° from a and the last at 18° from c, 89° apart.", "Up to 11 eV, the mean ε₂, smoothed by 0.1 eV, has peaks of 4.4 at 3.8 eV and 5.0 at 6.2 eV."]}, "run_times": {"this_property": ["HSE06 single point with band energies (62 atoms, 18 k-points, bands at 10 k-points): 95 s on 32 vCPUs (Intel Xeon).", "r²SCAN+rVV10 single point with independent-particle optics (62 atoms, 30 k-points, 247 bands, k·p interpolation between the k-points): 2.5 min on 16 vCPUs (Intel Xeon).", "r²SCAN+rVV10 single point with independent-particle optics (62 atoms, 30 k-points, 1 k-point for the optics, 88 empty bands): 43 s on 16 vCPUs (Intel Xeon).", "Together these used 1.7 vCPU-hours."]}}